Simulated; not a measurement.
{"formula": "Ca2CrO3(PO4)", "space_group": "Cm", "property": "electric field gradients and quadrupole couplings", "method": {"name": "r²SCAN+U (U = 1 eV on Cr)", "program": "dft", "known_error": "In our tests on 74 crystals, none a known magnet or with a U, 83 quadrupole couplings lay typically 10% from the measured ones, but small ones can be far off, and in four salts with nearly degenerate d orbitals Fe's Mössbauer splittings were mostly 1.6 to 3 times too large."}, "notes": ["The gradients are for atoms at rest. Vzz is the tensor's principal value of largest size. A coupling is the size of eQVzz/h, for the isotope's tabulated quadrupole moment Q (Stone, IAEA, INDC(NDS)-0833, 2021). A site's number counts its element's sites in the structure's order.", "The gradients are those of the magnetic state, whose order, uneven filling of the orbitals or slight distortion can give a site a gradient or an asymmetry that the structure's symmetry forbids. Where it makes a site's atoms differ, the largest is given. An NQR line leaves out the hyperfine field of that order, which would split it.", "The remaining notes are on the crystal's structure and ground state.", "r²SCAN+U can choose the wrong magnetic order, or give one to a crystal that really has none."], "caution": "Some of these results are doubtful; see the notes after them.", "structure": {"cell": {"a": 7.051, "b": 9.156, "c": 4.79, "beta": 101.15}, "sites": [["Ca", "4b", 0, 0.1958, 0], ["Cr", "2a", 0.2874, 0, 0.5829], ["P", "2a", 0.7276, 0, 0.4124], ["O", "2a", 0.1395, 0, 0.2708], ["O", "2a", 0.5249, 0, 0.5069], ["O", "2a", 0.8782, 0, 0.6884], ["O", "4b", 0.2375, 0.3616, 0.2355], ["O", "4b", 0.2663, 0.148, 0.7811]], "relaxed_in": "r²SCAN+U (U = 1 eV on Cr)", "starting_structure": "a calculated one from the Open Quantum Materials Database"}, "values": {"sites": {"Ca": {"Vzz_1e21_V_per_m2": 2.64, "asymmetry": 0.86, "isotope": "43Ca", "quadrupole_coupling_size_MHz": 2.61, "highest_NQR_line_MHz": 0.515}, "Cr": {"Vzz_1e21_V_per_m2": 8.2, "asymmetry": 0.53, "isotope": "53Cr", "quadrupole_coupling_size_MHz": 29.7, "highest_NQR_line_MHz": 15.6}, "P": {"Vzz_1e21_V_per_m2": 4.53, "asymmetry": 0.12}, "O1": {"Vzz_1e21_V_per_m2": -4.81, "asymmetry": 0.4, "Vzz_axis": "along b", "isotope": "17O", "quadrupole_coupling_size_MHz": 2.98, "highest_NQR_line_MHz": 0.867}, "O2": {"Vzz_1e21_V_per_m2": 11.7, "asymmetry": 0.22, "Vzz_axis": "towards a neighbouring P", "isotope": "17O", "quadrupole_coupling_size_MHz": 7.23, "highest_NQR_line_MHz": 2.15}, "O3": {"Vzz_1e21_V_per_m2": 8.89, "asymmetry": 0.11, "Vzz_axis": "towards a neighbouring P", "isotope": "17O", "quadrupole_coupling_size_MHz": 5.5, "highest_NQR_line_MHz": 1.65}, "O4": {"Vzz_1e21_V_per_m2": 8.78, "asymmetry": 0.28, "Vzz_axis": "towards a neighbouring P", "isotope": "17O", "quadrupole_coupling_size_MHz": 5.44, "highest_NQR_line_MHz": 1.61}, "O5": {"Vzz_1e21_V_per_m2": 4.46, "asymmetry": 0.91, "Vzz_axis": "towards a neighbouring Cr", "isotope": "17O", "quadrupole_coupling_size_MHz": 2.76, "highest_NQR_line_MHz": 0.74}}}, "ground_state": {"method": "r²SCAN+U", "program": "dft", "energy_above_hull_meV_per_atom": 98, "magnetic_order": "ferromagnetic", "kind_of_order_is_decided_in_this_method": false}, "notes_on_the_results": {"notes": ["By Löwdin's projections, O2's p orbital along the axis of Vzz holds 1.50 electrons, and the two across it 1.78 each on average; O3's p orbital along the axis of Vzz holds 1.56 electrons, and the two across it 1.78 each on average; O4's p orbital along the axis of Vzz holds 1.56 electrons, and the two across it 1.78 each on average. These counts move charge from anions to cations, so they compare only between sites with like neighbours, and to about 0.03 electron. In our tests such counts followed large changes of a gradient, but not always those of about 10%.", "Where the asymmetry is near 1, Vzz's sign and axis say little.", "The remaining notes are on the crystal's structure and ground state.", "The magnetic order is undecided, since the lowest states are too close to rank with confidence.", "The gap depends on the order: in r²SCAN+U and on the same k-points, another state, with opposed spins and no net moment, has a gap that is 0.24 eV wider.", "The electrons with a U may settle in several states, and this is the lowest that a search found in this cell.", "In our tests on oxides of tetravalent or pentavalent Cr, so narrow a gap in r²SCAN with a U was typically a quarter of HSE06's. So it may be several times too narrow, though the only one that we could set against measurement was too wide."]}, "run_times": {"this_property": ["r²SCAN+U single point with electric field gradients (11 atoms, 288 k-points, spin-polarised): 26 s on 16 vCPUs (AMD EPYC).", "r²SCAN+U single point (11 atoms, 288 k-points, spin-polarised): 38 s on 16 vCPUs (AMD EPYC).", "Together these used 17 vCPU-minutes."]}}